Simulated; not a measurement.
{"formula": "Pd4S", "space_group": "P-42_1c", "property": "dilute substitutional solute", "of": {"solute": "Cu"}, "method": {"name": "r²SCAN supercell, relaxed in a fixed cell and corrected for its strain", "program": "dft", "known_error": "In pure non-magnetic metals, plain r²SCAN missed 22 measured heats of solution by 0.13 eV on average and up to 0.5, 32 changes of volume by 0.6 Å³ and up to 3.8, with transition metals' the worst, and 18 bindings with a vacancy by 0.07 eV and up to 0.2, and all three heats at saturation were 0.3 to 0.7 eV too high; no compound was checked."}, "notes": ["One atom of Cu took the place of one of Pd or S in a supercell of 80 atoms that repeats every 11.2 Å, and the atoms were relaxed in the fixed cell. Each of two unlike sites was calculated."], "structure": {"cell": {"a": 5.15, "c": 5.617}, "sites": [["Pd", "8e", 0.1488, 0.2676, 0.3421], ["S", "2a", 0, 0, 0]], "relaxed_in": "r²SCAN", "starting_structure": "a calculated one from the Materials Project"}, "values": {"replaces": "Pd", "heat_of_solution_from_its_element_eV": 0.1, "chemical_potential_of_the_replaced_atom_for_that_heat_from_its_element_eV": -0.01, "heat_of_solution_at_saturation_eV": 0.34, "change_of_volume_Å3_per_solute_atom": -2.4}, "ground_state": {"method": "r²SCAN", "program": "dft", "energy_above_hull_meV_per_atom": 0, "magnetic_order": "none"}, "notes_on_the_results": {"notes": ["Its heat of solution on Pd is 0.10 eV, counted from fcc Cu (space group Fm-3m). That is for the growth of the host that favours the solute most, with a chemical potential, counted from the element at 0 K, of −0.01 eV for Pd, in equilibrium with solid Pd₃S from the Materials Project. The heat would be 1.15 eV on S, in the growth that favours each. So those differences needn't be site preferences. The Cu prefers the site of Pd to that of S by 1.09 eV where the host is grown poorest in Pd, and the site of Pd to that of S by 1.04 eV where it is poorest in S. At saturation the heat on Pd is 0.34 eV, with chemical potentials, counted from the elements at 0 K, of −0.24 eV for Cu and −0.01 eV for Pd, in equilibrium with solid Pd₃S from the Materials Project and solid PdCu from the Materials Project. The higher the heat at saturation, the less dissolves.", "With the Cu on Pd, relaxing moves the nearest atoms: 2 S by 0.05 Å outwards on average; 2 Pd by 0.07 Å inwards. The Cu ends 0.04 Å off the site, and as nearest neighbours has 2 S at 2.37 to 2.57 Å and 7 Pd at 2.71 to 2.83 Å. By the cell's stress and the host's bulk modulus, each atom of Cu would shrink the crystal by 2.4 Å³, or 16% of a mean atom's volume. The Cu has next to no moment.", "On S the Cu would change the volume by +0.0 Å³, and has 8 Pd at 2.46 to 2.51 Å.", "No site between the atoms was calculated. Each cell was relaxed again after the Cu had been pushed 0.3 Å off its place, so that no symmetry could hold it. That gained no more than 0.02 eV. A lower form may still have been missed. Zero-point motion and the entropy of vibrations are left out."]}, "run_times": {"this_property": ["Choice of a supercell: 3 s on 16 vCPUs (AMD EPYC).", "r²SCAN single point (10 atoms, 1,000 k-points): 41 s on 4 vCPUs (AMD EPYC).", "r²SCAN single point, 2 runs (10 atoms, 1,000 k-points): 34 to 40 s each on 4 vCPUs (AMD EPYC).", "r²SCAN single point, 4 runs (80 atoms): from 2.1 min (3×3×3 k-mesh, spin-polarised) to 8.0 min (5×5×5 k-mesh) on 16 vCPUs (AMD EPYC), summing to 17 min.", "r²SCAN relaxation in a fixed cell, 6 runs (80 atoms, 3×3×3 k-mesh): from 76 s (4 steps) to 3.7 min (5 steps) on 16 vCPUs (AMD EPYC), summing to 16 min.", "Together these used 8.8 vCPU-hours.", "Its runs, timed or not, include those on the perfect crystal, but not any shared ones behind its elements' energies and its competing phases."]}}